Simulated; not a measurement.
{"material": "amorphous SiO₂/largely crystalline HfO₂ with an oxide layer of 75% Na and 25% Sn", "family": "dipole layers between amorphous silica and largely crystalline hafnia", "design": {"dopant": "Sn", "codopant": "Na", "share": 75}, "added_cations_1e14_per_cm2": {"Na": 5.44, "Sn": 1.81}, "method": "Learned potentials made this structure. NEP89 quenched the two films, and PET-MAD relaxed them, and then, with every mass set to 25 u, melted the middle of the stack at 5000 K, held it at 3200 K for 4.5 ps, cooled it to 1400 K in 9 ps and then to 100 K, and relaxed it. r²SCAN at 500 eV (PAW, Γ point, dipole correction) then relaxed it for up to 12 steps, towards 0.12 eV/Å. Atoms tagged 0 stayed where the potentials put them, and those tagged 2 moved as one body. The undoped stacks' and crystalline oxides' values were calculated beforehand in the DFT code, with the same PAW files. A threshold shift is the vacuum step of a blank, which is the same stack with a layer of HfO₂, less this stack's.", "check_against_measurements": "This method missed its check: for six elements, differences between mean shifts were 0.32 V off, where 0.25 was allowed and predicting no change gives 0.44. That supports a large change's direction, and not its size. The other quantities are unchecked. No measured shift was compared for Na. No measured shift was compared for Sn.", "limits": "There is no silicon channel, gate metal or fixed charge, and the layer was put at the interface by hand. The potentials have no explicit long-range electrostatics. PET-MAD's energies favour large dipoles more than r²SCAN's do, so it probably exaggerates differences between layers. The slab's free faces can set its gap. The melt's height is fixed by an assumed volume for each oxide, which the added thickness mostly repeats.", "note": "This is one small glass. Its step scatters from glass to glass by 0.6 to 1.2 V, depending on the layer, so only the mean of many is a prediction. A state's shares are as the DFT code divides it among the atoms, and another division would give other shares.", "zero_of_the_shifts": "The blank only adds HfO₂ to HfO₂, which should shift nothing, yet its vacuum step lies 0.26 ± 0.05 V from that of the stack with no layer, for an unknown cause. So the zero of these shifts is unsure by about that much, and those from the blank were mostly more negative than the measured ones.", "threshold_shift_of_all_cells_V": {"mean": -1.238, "standard_error": 0.077, "cells": 121, "mean_from_the_stack_with_no_layer": -0.966}, "r2SCAN": {"vacuum_step_hafnia_less_silica_eV": -1.157, "slab_gap_eV": 3.092, "highest_filled_state_shares": {"O": 0.94, "Si": 0.0, "Hf": 0.03, "Na": 0.02, "Sn": 0.01}, "lowest_empty_state_shares": {"O": 0.53, "Si": 0.04, "Hf": 0.07, "Na": 0.03, "Sn": 0.33}, "threshold_shift_V": 0.273, "largest_force_left_eV_per_angstrom": 0.112, "dopants": {"Na": {"effective_coordination_number": 4.01, "oxygen_bond_angstrom": 2.363, "share_of_its_oxygens_on_Si": 0.14, "share_of_its_oxygens_on_Hf": 0.86}, "Sn": {"effective_coordination_number": 4.29, "oxygen_bond_angstrom": 1.992, "share_of_its_oxygens_on_Si": 0.22, "share_of_its_oxygens_on_Hf": 0.78}}, "Si_O_Si_bridges": 46, "oxygens_on_one_Si": 4, "O_O_bonds": 0}, "structure_from_the_learned_potentials": {"cell_angstrom": [10.5, 10.5, 29.0], "elements": "O Si O O O O Si O O O Si O O Si O O Si Si Si O O Si O O O Si Si O Si O O O Si O O Si Si O O Si O Si O Si O O O O Si Si O O Si O O Si O O Si O O O O O O O Si O O O Si O O O Hf O O O O O Hf O O Hf O O Hf O O O Hf O O O Hf O O O Hf O Hf O O O O O O O O O O O Hf O O Hf Hf Hf O O Hf O O Hf Hf Hf Hf Hf Hf Hf O O O Hf Hf Hf O O O O O O Hf O Na O Sn Na O O O Na Sn O O O Na Na Na", "tags": "010010001011001101110100101100110100100110001000000100100001011101101111112212221112112212212112212111222112122222112122222121222111111121111212111111111111111", "positions_angstrom": [[7.891, 5.193, 6.634], [9.417, 2.231, 10.868], [6.822, 0.282, 8.364], [1.609, 0.13, 8.315], [2.26, 1.355, 10.352], [0.536, 1.276, 6.193], [8.693, 3.921, 7.298], [8.406, 7.182, 8.336], [3.496, 9.127, 12.138], [0.491, 7.145, 8.228], [8.54, 4.848, 10.361], [8.045, 1.85, 10.034], [2.058, 3.404, 5.684], [9.74, 7.282, 9.274], [9.573, 6.143, 10.422], [6.959, 8.805, 10.24], [4.563, 2.6, 8.573], [2.118, 8.509, 11.477], [1.39, 4.265, 11.286], [7.019, 5.325, 10.554], [5.439, 8.671, 8.068], [10.189, 10.168, 10.715], [3.94, 5.146, 5.546], [1.858, 6.798, 5.955], [2.097, 5.139, 10.072], [4.308, 0.776, 6.244], [5.697, 5.744, 11.379], [1.148, 9.778, 11.224], [6.03, 9.64, 9.218], [7.02, 7.79, 6.161], [5.947, 9.746, 12.477], [4.133, 1.219, 12.217], [7.302, 1.797, 8.63], [9.713, 8.811, 9.938], [4.41, 7.724, 5.8], [0.564, 7.515, 6.632], [6.905, 8.564, 11.843], [9.622, 7.086, 6.004], [4.414, 2.258, 5.496], [3.309, 2.183, 11.212], [9.567, 0.811, 11.779], [1.221, 1.483, 9.117], [6.127, 2.892, 8.671], [3.434, 6.524, 6.282], [5.252, 4.678, 12.506], [3.928, 3.719, 7.618], [5.436, 10.142, 5.887], [4.317, 1.161, 7.836], [8.194, 6.815, 6.755], [3.628, 3.622, 6.03], [8.135, 2.38, 7.346], [0.756, 4.993, 12.532], [0.884, 2.815, 6.614], [3.536, 6.479, 7.892], [10.233, 0.971, 9.573], [1.424, 10.497, 6.693], [8.848, 4.271, 8.859], [2.868, 0.084, 5.956], [5.616, 8.594, 6.451], [8.8, 3.675, 11.466], [0.703, 9.109, 6.374], [6.1, 7.16, 12.145], [2.627, 3.377, 12.084], [4.861, 10.295, 10.143], [10.112, 3.799, 6.525], [4.19, 2.895, 10.098], [3.144, 6.321, 9.517], [1.507, 2.741, 8.13], [4.546, 6.057, 10.29], [8.366, 8.668, 12.475], [4.6, 10.235, 11.742], [2.535, 7.727, 10.104], [4.482, 4.969, 18.1], [8.264, 0.516, 17.663], [10.107, 0.605, 21.975], [8.36, 9.989, 21.688], [10.378, 3.188, 19.227], [6.608, 9.667, 23.5], [8.358, 7.266, 21.496], [8.355, 2.016, 21.489], [9.844, 10.022, 17.086], [9.562, 6.978, 14.617], [0.32, 8.519, 18.178], [4.857, 8.52, 23.077], [10.22, 5.837, 19.919], [6.589, 0.742, 19.87], [1.356, 8.521, 23.081], [1.356, 4.743, 21.691], [8.614, 8.35, 16.774], [4.856, 9.99, 21.685], [8.356, 3.267, 23.075], [2.968, 3.104, 15.323], [8.357, 4.741, 21.688], [3.146, 5.962, 14.23], [1.094, 6.332, 14.046], [3.108, 1.974, 23.444], [3.111, 7.226, 23.453], [6.605, 5.87, 19.818], [6.607, 5.854, 21.979], [2.344, 3.158, 18.344], [1.594, 7.624, 19.379], [0.504, 5.171, 15.642], [4.854, 4.742, 21.689], [6.604, 7.226, 23.448], [6.606, 1.975, 23.442], [1.346, 6.098, 18.003], [9.722, 10.168, 15.122], [4.853, 7.267, 21.493], [3.006, 0.538, 19.762], [4.854, 2.016, 21.488], [10.103, 1.973, 23.447], [1.356, 9.991, 21.688], [3.106, 0.605, 21.973], [1.353, 7.269, 21.498], [3.321, 8.296, 18.815], [8.384, 5.098, 19.246], [8.358, 8.519, 23.079], [4.156, 3.348, 17.038], [3.105, 9.667, 23.501], [1.353, 2.018, 21.491], [4.855, 3.267, 23.074], [10.108, 9.666, 23.504], [10.104, 7.224, 23.457], [10.3, 6.782, 16.63], [10.106, 5.857, 21.982], [1.34, 4.6, 19.321], [1.355, 3.269, 23.077], [6.608, 0.604, 21.973], [3.105, 5.857, 21.981], [6.495, 8.72, 16.975], [10.099, 0.617, 19.816], [0.988, 0.742, 17.342], [4.878, 1.896, 18.094], [8.319, 1.604, 19.32], [4.864, 0.034, 18.932], [1.311, 1.514, 19.121], [6.606, 4.415, 23.502], [8.711, 5.701, 17.474], [5.975, 8.685, 19.018], [2.929, 5.925, 19.94], [1.378, 7.714, 15.674], [10.106, 4.414, 23.504], [4.914, 6.849, 19.04], [3.105, 4.415, 23.504], [3.13, 6.384, 16.488], [4.949, 9.994, 17.012], [4.029, 4.214, 14.024], [0.806, 2.959, 15.758], [5.472, 7.066, 17.072], [0.442, 3.06, 10.598], [6.682, 8.557, 14.943], [5.404, 3.433, 19.767], [8.602, 8.686, 14.459], [5.365, 4.033, 15.5], [7.578, 3.359, 18.896], [1.419, 7.641, 12.58], [4.69, 7.819, 13.884], [2.587, 9.555, 16.542], [6.923, 5.454, 16.079]]}, "structure_after_r2SCAN": {"cell_angstrom": [10.5, 10.5, 29.0], "elements": "O Si O O O O Si O O O Si O O Si O O Si Si Si O O Si O O O Si Si O Si O O O Si O O Si Si O O Si O Si O Si O O O O Si Si O O Si O O Si O O Si O O O O O O O Si O O O Si O O O Hf O O O O O Hf O O Hf O O Hf O O O Hf O O O Hf O O O Hf O Hf O O O O O O O O O O O Hf O O Hf Hf Hf O O Hf O O Hf Hf Hf Hf Hf Hf Hf O O O Hf Hf Hf O O O O O O Hf O Na O Sn Na O O O Na Sn O O O Na Na Na", "tags": "010010001011001101110100101100110100100110001000000100100001011101101111112212221112112212212112212111222112122222112122222121222111111121111212111111111111111", "positions_angstrom": [[7.891, 5.193, 6.634], [9.432, 2.194, 10.841], [6.822, 0.282, 8.364], [1.609, 0.13, 8.315], [2.269, 1.294, 10.348], [0.536, 1.276, 6.193], [8.693, 3.921, 7.298], [8.406, 7.182, 8.336], [3.509, 9.103, 12.138], [0.491, 7.145, 8.228], [8.576, 4.835, 10.365], [8.046, 1.841, 10.029], [2.058, 3.404, 5.684], [9.74, 7.282, 9.274], [9.593, 6.137, 10.414], [6.956, 8.797, 10.231], [4.563, 2.6, 8.573], [2.14, 8.468, 11.476], [1.41, 4.21, 11.207], [7.056, 5.299, 10.551], [5.439, 8.671, 8.068], [10.207, 10.145, 10.706], [3.94, 5.146, 5.546], [1.858, 6.798, 5.955], [2.115, 5.096, 10.012], [4.308, 0.776, 6.244], [5.712, 5.689, 11.345], [1.152, 9.724, 11.227], [6.03, 9.64, 9.218], [7.02, 7.79, 6.161], [5.968, 9.715, 12.479], [4.146, 1.193, 12.227], [7.302, 1.797, 8.63], [9.705, 8.802, 9.932], [4.41, 7.724, 5.8], [0.564, 7.515, 6.632], [6.898, 8.518, 11.828], [9.622, 7.086, 6.004], [4.414, 2.258, 5.496], [3.313, 2.125, 11.199], [9.586, 0.787, 11.768], [1.221, 1.483, 9.117], [6.127, 2.892, 8.671], [3.434, 6.524, 6.282], [5.29, 4.604, 12.456], [3.928, 3.719, 7.618], [5.436, 10.142, 5.887], [4.317, 1.161, 7.836], [8.194, 6.815, 6.755], [3.628, 3.622, 6.03], [8.135, 2.38, 7.346], [0.721, 4.922, 12.418], [0.884, 2.815, 6.614], [3.536, 6.479, 7.892], [10.232, 0.933, 9.556], [1.424, 10.497, 6.693], [8.848, 4.271, 8.859], [2.868, 0.084, 5.956], [5.616, 8.594, 6.451], [8.857, 3.647, 11.45], [0.703, 9.109, 6.374], [6.069, 7.124, 12.094], [2.626, 3.334, 12.042], [4.867, 10.289, 10.153], [10.112, 3.799, 6.525], [4.186, 2.856, 10.097], [3.165, 6.288, 9.502], [1.507, 2.741, 8.13], [4.566, 5.977, 10.248], [8.375, 8.58, 12.423], [4.619, 10.207, 11.752], [2.577, 7.692, 10.108], [4.523, 4.666, 17.992], [8.413, 0.316, 17.513], [10.184, 0.257, 21.849], [8.436, 9.641, 21.562], [10.464, 2.825, 19.09], [6.684, 9.319, 23.374], [8.435, 6.917, 21.37], [8.432, 1.668, 21.362], [9.938, 9.726, 16.999], [9.578, 6.72, 14.504], [0.315, 8.18, 18.135], [4.933, 8.172, 22.951], [10.288, 5.495, 19.794], [6.7, 0.433, 19.733], [1.433, 8.173, 22.955], [1.432, 4.395, 21.564], [8.668, 8.076, 16.665], [4.933, 9.642, 21.559], [8.433, 2.918, 22.948], [3.009, 2.908, 15.194], [8.434, 4.392, 21.562], [3.174, 5.799, 14.153], [1.127, 6.181, 13.969], [3.185, 1.626, 23.318], [3.188, 6.877, 23.327], [6.65, 5.56, 19.703], [6.684, 5.506, 21.853], [2.436, 2.828, 18.228], [1.625, 7.269, 19.261], [0.544, 4.936, 15.492], [4.931, 4.394, 21.563], [6.68, 6.878, 23.322], [6.682, 1.626, 23.316], [1.372, 5.756, 17.876], [9.784, 9.905, 15.035], [4.93, 6.919, 21.367], [3.102, 0.208, 19.637], [4.931, 1.668, 21.362], [10.18, 1.625, 23.321], [1.433, 9.643, 21.562], [3.183, 0.257, 21.847], [1.43, 6.921, 21.372], [3.337, 7.906, 18.625], [8.425, 4.831, 19.125], [8.435, 8.171, 22.953], [4.218, 3.071, 16.915], [3.182, 9.319, 23.375], [1.43, 1.67, 21.365], [4.932, 2.918, 22.948], [10.185, 9.318, 23.378], [10.181, 6.876, 23.33], [10.321, 6.488, 16.548], [10.183, 5.508, 21.856], [1.41, 4.257, 19.191], [1.432, 2.921, 22.95], [6.685, 0.255, 21.847], [3.182, 5.509, 21.855], [6.542, 8.394, 16.882], [10.194, 0.28, 19.699], [1.117, 0.384, 17.229], [4.968, 1.611, 17.949], [8.435, 1.328, 19.206], [4.97, -0.226, 18.806], [1.402, 1.177, 18.997], [6.682, 4.067, 23.376], [8.736, 5.404, 17.342], [6.021, 8.374, 18.903], [2.976, 5.572, 19.817], [1.376, 7.506, 15.626], [10.183, 4.066, 23.378], [4.96, 6.526, 18.915], [3.181, 4.067, 23.378], [3.165, 6.142, 16.416], [5.027, 9.693, 16.892], [4.077, 4.069, 13.952], [0.806, 2.701, 15.491], [5.538, 6.741, 16.946], [0.467, 2.997, 10.51], [6.726, 8.247, 14.836], [5.492, 3.112, 19.638], [8.646, 8.44, 14.389], [5.42, 3.817, 15.392], [7.664, 3.077, 18.819], [1.468, 7.572, 12.571], [4.674, 7.673, 13.846], [2.684, 9.262, 16.468], [7.081, 5.24, 15.744]]}, "run_times": ["melt and quench of 2 cells with the learned potential PET-MAD, 64 runs (159 atoms): 3,221 to 5,228 s each on 4 vCPUs (AMD EPYC, Intel Xeon).", "r²SCAN relaxation, 124 runs (159 atoms): 97 to 925 s each on 16 vCPUs (AMD EPYC, Intel Xeon).", "HSE06 single point, 4 runs (159 atoms): 355 to 766 s each on 16 vCPUs (AMD EPYC, Intel Xeon)."]}